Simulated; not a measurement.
{"formula": "Y4RhPt3", "space_group": "Pmm2", "property": "plasma frequency and Fermi velocity", "method": {"name": "r²SCAN", "program": "The DFT code and BoltzTraP2 26.3.1", "known_error": "In our tests on 28 metals, its plasma frequencies missed the measured ones by 13% in the median and were mostly too high, most of all in the magnets Fe and FeSn, at 1.7 and 2.6 times the measured."}, "notes": ["BoltzTraP2 interpolated the bands from 1365 irreducible k-points. The sums over the Fermi surface are at 300 K, without spin–orbit coupling. The plasma frequency is Drude's, unscreened. All electrons are taken to have one mean free path λ, which isn't calculated. Correlations that make electrons heavier are left out."], "values": {"plasma_frequency_eV": 4.03, "rms_fermi_velocity_1e5_m_per_s": 4.31, "resistivity_times_mean_free_path_1e-16_ohm_m2": 14.3, "lowest_plasma_frequency_eV": 2.83, "highest_plasma_frequency_eV": 4.69, "resistivity_times_mean_free_path_along_best_axis_1e-16_ohm_m2": 11.3, "resistivity_times_mean_free_path_along_worst_axis_1e-16_ohm_m2": 29.2}, "structure": {"cell": {"a": 3.788, "b": 4.374, "c": 10.559}, "sites": [["Y", "1a", 0, 0, 0], ["Y", "1b", 0, 0.5, 0.2845], ["Y", "1c", 0.5, 0, 0.5091], ["Y", "1d", 0.5, 0.5, 0.7826], ["Rh", "1a", 0, 0, 0.7341], ["Pt", "1b", 0, 0.5, 0.5602], ["Pt", "1c", 0.5, 0, 0.2313], ["Pt", "1d", 0.5, 0.5, 0.0587]], "relaxed_in": "r²SCAN", "starting_structure": "a calculated one from the Alexandria database"}, "ground_state": {"method": "r²SCAN", "program": "dft", "energy_above_hull_meV_per_atom": 21, "magnetic_order": "none"}, "notes_on_the_results": {"notes": ["The plasma frequency is 4.69 eV along b, 4.33 along a and 2.83 along c, with a root mean square of 4.03. On their own k-mesh, these sums have 0.73 states per eV and atom at the Fermi level.", "The resistivity times λ is 11.3 × 10⁻¹⁶ Ω m² along b, 11.5 along a and 29.2 along c, with a harmonic mean of 14.3."]}, "run_times": {"this_property": ["r²SCAN single point with band energies (8 atoms, 252 k-points, bands at 90 k-points): 35 s on 4 vCPUs (AMD EPYC).", "r²SCAN single point with band energies, 6 runs (8 atoms, 252 k-points): from 10 s (bands at 210 k-points) to 37 s (bands at 1,365 k-points) on 16 vCPUs (AMD EPYC), summing to 2.1 min.", "BoltzTraP2, band interpolation and Boltzmann transport, 4 runs (8 atoms, 6 bands): from 5 s (90 irreducible k-points) to 12 s (1,365 irreducible k-points) on 4 vCPUs (AMD EPYC), summing to 29 s.", "Together these used 38 vCPU-minutes."]}}